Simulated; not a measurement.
{"formula": "LaYbS3", "space_group": "Pnma", "property": "refractive index and optical absorption", "method": {"name": "r²SCAN by independent particles, moved to HSE06's gap, without excitons, local fields, phonons or spin–orbit coupling", "program": "dft"}, "notes": ["Optical spectrum by independent particles, in the DFT code with r²SCAN, without excitons, local fields, phonons or spin–orbit coupling. Every transition is moved up by 1.94 eV, which makes the least direct gap 2.08 eV, as in HSE06. That is also its band gap.", "The remaining notes are on the crystal's structure and ground state.", "r²SCAN binds trivalent Yb too weakly, by about 0.6 eV for each Yb atom beyond its usual error, and divalent YbCl₂ by 0.4, in our tests against measurement. It also puts Yb's filled 4f levels too high, which narrows the gap of a compound of divalent Yb or closes it.", "The ground state's band edges weren't searched for again with spin–orbit coupling, so its gap with that may be too wide. The ground state's two gaps alone don't show whether spin–orbit coupling has inverted the bands.", "Beside the open 4f shell of trivalent Ce, Eu or Yb, the gap in r²SCAN usually opens at the 4f levels, and was 4 to 8 times too narrow in our tests on five oxides.", "r²SCAN can choose the wrong magnetic order, or give one to a crystal that really has none."], "caution": "Some of these results are doubtful; see the notes after them.", "values": {"refractive_index_at_589_nm": null, "onset_of_direct_absorption_at_1_per_μm_eV": null}, "structure": {"cell": {"a": 7.418, "b": 9.958, "c": 6.665}, "sites": [["La", "4c", 0.0939, 0.25, 0.463], ["Yb", "4a", 0, 0, 0], ["S", "4c", 0.4531, 0.25, 0.6326], ["S", "8d", 0.1873, 0.5678, 0.6766]], "relaxed_in": "r²SCAN", "starting_structure": "a calculated one from the Materials Project"}, "ground_state": {"method": "r²SCAN", "program": "dft", "energy_above_hull_meV_per_atom": 67, "magnetic_order": "antiferromagnetic", "kind_of_order_is_decided_in_this_method": false}, "notes_on_the_results": {"notes": ["The unshifted direct gap is under 0.15 eV. The dipoles grow as one over that gap, and a shift doesn't shrink them, so the absorption near the edge can be far too high. So none of the figures in these notes is given as a value.", "The transition across r²SCAN's least direct gap is forbidden or nearly so: its Kane energy 2|p|²/m is under 0.01 eV. No transition at that point up to 3.0 eV higher has a mean Kane energy of 1 eV. But absorption is strong just above that gap, from transitions at other k-points, so this one doesn't describe the edge, which is given no Kane energy.", "Averaged over polarisations, absorption reaches 1 per μm (10⁴ cm⁻¹) at 2.10 eV, which is 0.02 eV above the band gap of 2.08 eV, and 10 per μm at 2.15 eV. At 589 nm (2.10 eV) it is 1.2 per μm.", "The polarisations' onsets lie close together: their spread, from where one reaches 1 per μm to where all do, is 0.05 eV.", "Up to 9 eV, the mean ε₂, smoothed by 0.1 eV, has peaks of 13 at 2.2 eV and 8.9 at 7.5 eV.", "With the ions held, the mean permittivity is 7.10 in the static limit, for a long-wave index of 2.66 and a birefringence of 0.217. At 589 nm the mean refractive index is 4.31 (4.03 along a, 5.20 along b and 3.55 along c), with a birefringence of 1.644. That photon's energy lies above the direct gap, so the index there is the real part of a complex one, and can change fast with the wavelength. The mean index doesn't rise from 656 nm to 486, where it is 3.30 and 2.45, so it has no Abbe number.", "Sunlight (AM1.5G) offers 12.8 mA/cm² above the band gap of 2.08 eV, of which a film 500 nm thick on a mirror, with no reflection at its front, absorbs 12.6. With only the radiative loss of a perfect absorber with that gap, the film's efficiency would be 20.6%.", "The shift exceeds the gap that it corrects, so the strength of the absorption near the edge is uncertain. In a magnet one shift for all transitions is crude, and those within an ion's own shell, which colour many such crystals, are missing. r²SCAN misplaces the f levels of La and Yb, so the transitions from or to them are unreliable.", "The remaining notes are on the crystal's structure and ground state.", "The crystal's relaxation began in space group Pna2_1 with 20 atoms in the primitive cell, and ended within 0.03 Å of the higher symmetry of space group Pnma.", "Another structure of this formula, a measured one (COD 1532896) in space group Cmcm, lies 15 meV per atom below the crystal.", "The magnetic order is undecided, since the lowest states are too close to rank with confidence."], "on_the_method": {"known_error": "Our tests don't cover a spectrum that fails its checks."}}, "run_times": {"this_property": ["HSE06 single point with band energies (40 atoms, 6 k-points, bands at 7 k-points, spin-polarised): 53 min on 32 vCPUs (AMD EPYC).", "r²SCAN single point with independent-particle optics (40 atoms, 96 k-points, 315 empty bands, k·p interpolation between the k-points, spin-polarised): 3.8 h on 32 vCPUs (AMD EPYC).", "r²SCAN single point with independent-particle optics (40 atoms, 96 k-points, 1 k-point for the optics, 186 empty bands, spin-polarised): 44 min on 16 vCPUs (AMD EPYC).", "Together these used 162 vCPU-hours."]}}